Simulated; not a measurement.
{"formula": "NiPd5Se8", "space_group": "F-43m", "property": "electric field gradients and quadrupole couplings", "method": {"name": "r²SCAN", "program": "dft", "known_error": "In our tests on 74 crystals, 83 quadrupole couplings of various elements lay typically 10% from the measured ones, and within 25% four times in five, though small ones can be far off."}, "notes": ["The gradients are for atoms at rest. Vzz is the tensor's principal value of largest size. A site's number counts its element's sites in the structure's order."], "structure": {"cell": {"a": 10.437}, "sites": [["Ni", "4a", 0, 0, 0], ["Pd", "4c", 0.25, 0.25, 0.25], ["Pd", "16e", 0.6254, 0.6254, 0.6254], ["Se", "16e", 0.3848, 0.3848, 0.3848], ["Se", "16e", 0.8706, 0.8706, 0.8706]], "relaxed_in": "r²SCAN", "starting_structure": "a calculated one from the Alexandria database"}, "values": {"sites": {"Ni": {"Vzz_1e21_V_per_m2": 0.0}, "Pd1": {"Vzz_1e21_V_per_m2": 0.0}, "Pd2": {"Vzz_1e21_V_per_m2": null}, "Se1": {"Vzz_1e21_V_per_m2": 2.77, "asymmetry": 0.0, "Vzz_axis": "along ⟨111⟩ (towards a neighbouring Pd)"}, "Se2": {"Vzz_1e21_V_per_m2": 1.89, "asymmetry": 0.0, "Vzz_axis": "along ⟨111⟩ (towards a neighbouring Ni)"}}}, "ground_state": {"method": "r²SCAN", "program": "dft", "energy_above_hull_meV_per_atom": 44, "magnetic_order": "none"}, "notes_on_the_results": {"notes": ["In 10²¹ V/m², Vzz comes out as −2.73 (asymmetry 0.00) at Pd2. That isn't given as a value, since it's what is left of large parts that cancel, on which our codes have disagreed.", "By Löwdin's projections, Se1's p orbital along the axis of Vzz holds 1.43 electrons, and the two across it 1.44 each on average; Se2's p orbital along the axis of Vzz holds 1.48 electrons, and the two across it 1.48 each on average. These counts move charge from anions to cations, so they compare only between sites with like neighbours, and to about 0.03 electron. In our tests an imbalance of under 0.2 electron followed the gradient poorly."]}, "run_times": {"this_property": ["r²SCAN single point with electric field gradients, 2 runs (14 atoms): 43 s (7×7×7 k-mesh) and 71 s (9×9×9 k-mesh) on 4 vCPUs (Intel Xeon).", "r²SCAN single point (14 atoms, 7×7×7 k-mesh): 52 s on 4 vCPUs (Intel Xeon).", "Together these used 11 vCPU-minutes."]}}